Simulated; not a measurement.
{"material": "amorphous SiO₂/largely crystalline HfO₂ with an oxide layer of 50% In and 50% Nb, at 10.9×10¹⁴ cations/cm²", "family": "thinner and thicker dipole layers between amorphous silica and largely crystalline hafnia", "design": {"dopant": "Nb", "codopant": "In", "share": 50, "cations": 12}, "added_cations_1e14_per_cm2": {"In": 5.44, "Nb": 5.44}, "method": "Learned potentials made this structure. NEP89 quenched the two films, and PET-MAD relaxed them, and then, with every mass set to 25 u, melted the middle of the stack at 5000 K, held it at 3200 K for 4.5 ps, cooled it to 1400 K in 9 ps and then to 100 K, and relaxed it. r²SCAN at 500 eV (PAW, Γ point, dipole correction) then relaxed it for up to 12 steps, towards 0.12 eV/Å. Atoms tagged 0 stayed where the potentials put them, and those tagged 2 moved as one body. The undoped stacks' and crystalline oxides' values were calculated beforehand in the DFT code, with the same PAW files. A threshold shift is the vacuum step of a blank, which is the same stack with a layer of HfO₂, less this stack's. The blank's layer has as many cations as this one. What HSE06 adds to the blank is taken from a blank with eight. No cell was tested for whether bonds still join the silica to the hafnia.", "check_against_measurements": "At this dose the method failed its check. With La, Al and Y, mean shifts from the blank were 0.37 V off, where predicting no shift gives 0.29, though the three came out in the measured order. From the stack with no layer, which wasn't the check's zero, they were 0.20 V off. The measured values were interpolated or scaled from other doses, and the other elements and quantities are unchecked at this one. No measured shift was compared for In. No measured shift was compared for Nb.", "limits": "There is no silicon channel, gate metal or fixed charge, and the layer was put at the interface by hand. The potentials have no explicit long-range electrostatics. PET-MAD's energies favour large dipoles more than r²SCAN's do, so it probably exaggerates differences between layers. The slab's free faces can set its gap. The melt's height is fixed by an assumed volume for each oxide, which the added thickness mostly repeats.", "note": "This is one small glass. Its step scatters from glass to glass by 0.6 to 1.2 V, depending on the layer, so only the mean of many is a prediction. A state's shares are as the DFT code divides it among the atoms, and another division would give other shares.", "zero_of_the_shifts": "The blank only adds HfO₂ to HfO₂, which should shift nothing, yet its vacuum step lies 0.41 ± 0.05 V from that of the stack with no layer, for an unknown cause. So the zero of these shifts is unsure by about that much, and those from the blank were mostly more negative than the measured ones. This layer's mean shift is negative from the blank and positive from the stack with no layer, so the calculation doesn't show which way it moves a threshold.", "threshold_shift_of_all_cells_V": {"mean": -0.185, "standard_error": 0.071, "cells": 127, "mean_from_the_stack_with_no_layer": 0.226}, "r2SCAN": {"vacuum_step_hafnia_less_silica_eV": -1.648, "slab_gap_eV": 3.127, "highest_filled_state_shares": {"O": 0.96, "Si": 0.02, "Hf": 0.01, "In": 0.01, "Nb": 0.0}, "lowest_empty_state_shares": {"O": 0.34, "Si": 0.0, "Hf": 0.02, "In": 0.01, "Nb": 0.62}, "threshold_shift_V": 0.309, "largest_force_left_eV_per_angstrom": 0.119, "dopants": {"In": {"effective_coordination_number": 4.78, "oxygen_bond_angstrom": 2.119, "share_of_its_oxygens_on_Si": 0.36, "share_of_its_oxygens_on_Hf": 0.32}, "Nb": {"effective_coordination_number": 4.57, "oxygen_bond_angstrom": 1.917, "share_of_its_oxygens_on_Si": 0.04, "share_of_its_oxygens_on_Hf": 0.48}}, "Si_O_Si_bridges": 43, "oxygens_on_one_Si": 10, "O_O_bonds": 0}, "structure_from_the_learned_potentials": {"cell_angstrom": [10.5, 10.5, 31.0], "elements": "O O O O O O O O O O Si O O Si O Si O Si Si Si O O Si O Si Si O O O O O O O O O Si Si Si Si O O O O Si Si Si Si O O O O O O Si O Si Si Si O Si Si O O O Si O O O O O O O Hf O O Hf O O O Hf Hf O Hf O Hf Hf Hf Hf O Hf O O Hf O O O Hf Hf Hf O O O O O O O O O O O O Hf Hf O Hf Hf O O O Hf O O Hf O O O O O Hf O O O O O O Hf O O Hf O O O O Hf O O O O O In Nb Nb O O O O O O O In O O O Nb O Nb O In O Nb O O O O Nb O In In In O", "tags": "000000101001100110010111001110000001011111110011010100101011101010111111111211222211112211212122112222211112221211221211111121212122122122112222111111111111111111111111111111111111", "positions_angstrom": [[5.554, 1.892, 6.315], [6.562, 4.452, 5.807], [10.26, 9.547, 7.752], [0.335, 1.472, 8.871], [4.855, 10.169, 7.679], [3.696, 0.195, 5.339], [9.63, 4.305, 11.655], [0.95, 10.071, 5.426], [7.7, 1.279, 14.421], [6.982, 8.707, 7.78], [5.445, 3.518, 6.609], [3.377, 7.556, 13.942], [2.401, 10.153, 15.973], [2.313, 3.588, 6.243], [0.058, 5.784, 8.018], [3.552, 7.077, 9.692], [1.883, 9.095, 12.6], [0.138, 5.9, 6.403], [1.889, 1.726, 8.475], [3.409, 8.453, 12.59], [4.656, 7.613, 8.584], [2.039, 7.112, 9.072], [8.063, 0.058, 15.395], [8.002, 3.673, 9.65], [2.177, 0.62, 5.799], [10.296, 10.442, 9.081], [7.106, 3.475, 12.124], [1.936, 1.06, 11.944], [9.018, 1.848, 11.417], [8.821, 9.131, 5.722], [3.919, 3.954, 6.151], [5.776, 3.847, 8.199], [0.394, 7.495, 6.054], [2.238, 0.575, 7.407], [6.264, 9.827, 5.539], [5.94, 9.436, 11.525], [7.304, 8.705, 6.167], [3.283, 1.779, 11.262], [0.801, 6.091, 9.403], [0.005, 6.522, 13.045], [8.872, 10.322, 9.855], [6.489, 5.674, 10.236], [3.545, 7.964, 11.047], [2.703, 4.813, 11.194], [7.601, 5.665, 6.249], [6.919, 4.729, 9.003], [8.7, 0.295, 11.4], [4.703, 1.328, 11.863], [7.612, 5.646, 7.872], [3.81, 5.577, 10.239], [9.173, 5.46, 5.802], [9.992, 10.082, 12.273], [2.057, 3.175, 7.79], [10.387, 9.056, 6.21], [0.907, 9.831, 10.144], [5.102, 0.3, 6.195], [6.639, 6.374, 11.693], [5.566, 8.991, 8.545], [1.4, 4.806, 10.188], [1.123, 10.198, 11.702], [8.39, 3.336, 11.206], [7.103, 7.134, 5.712], [4.762, 9.389, 12.668], [1.957, 2.213, 5.376], [9.669, 5.9, 11.791], [1.336, 4.87, 5.893], [5.61, 9.739, 9.98], [8.188, 6.377, 12.224], [3.425, 5.249, 15.743], [10.163, 6.665, 10.435], [2.973, 1.549, 9.67], [7.214, 10.428, 11.956], [4.835, 3.075, 20.386], [4.794, 4.48, 21.82], [8.273, 7.025, 22.026], [1.318, 7.276, 24.129], [7.912, 8.16, 18.082], [5.608, 2.348, 17.538], [8.318, 5.911, 25.605], [10.068, 4.611, 25.234], [4.82, 2.027, 24.132], [4.82, 5.908, 25.601], [10.124, 5.744, 21.549], [8.278, 1.832, 21.893], [1.366, 3.363, 19.554], [8.268, 8.33, 20.283], [6.566, 9.86, 25.231], [6.571, 4.615, 25.232], [8.503, 4.508, 21.561], [6.537, 0.325, 21.592], [6.566, 8.388, 23.839], [10.008, 7.199, 20.169], [1.317, 2.026, 24.133], [6.57, 4.14, 20.008], [1.317, 8.716, 25.654], [8.316, 0.658, 25.608], [6.315, 0.561, 18.196], [10.059, 0.516, 21.571], [10.066, 9.862, 25.232], [3.069, 3.137, 23.847], [10.068, 3.138, 23.846], [8.315, 8.717, 25.651], [4.821, 3.468, 25.658], [6.624, 9.602, 19.834], [2.958, 9.446, 20.094], [4.786, 6.981, 21.765], [3.0, 1.86, 19.868], [4.814, 0.658, 25.604], [10.068, 8.387, 23.842], [3.068, 8.389, 23.842], [6.428, 1.679, 20.059], [8.317, 7.276, 24.126], [3.07, 5.728, 21.459], [8.303, 9.742, 21.792], [4.817, 7.276, 24.127], [3.069, 4.611, 25.234], [10.226, 1.941, 20.108], [1.319, 5.907, 25.602], [3.09, 2.444, 16.505], [6.618, 5.593, 21.514], [1.392, 6.976, 21.99], [1.34, 1.643, 22.075], [1.22, 8.403, 19.947], [1.149, 9.694, 18.212], [8.319, 3.468, 25.658], [6.93, 6.785, 19.931], [10.065, 5.859, 23.646], [1.271, 4.491, 21.262], [8.318, 2.025, 24.134], [4.707, 1.811, 21.979], [1.317, 3.465, 25.661], [3.06, 0.61, 23.647], [9.482, 0.238, 16.385], [3.068, 5.86, 23.647], [10.064, 0.609, 23.648], [2.966, 0.43, 21.516], [4.817, 8.716, 25.655], [6.565, 0.61, 23.647], [8.308, 3.002, 20.158], [4.811, 9.833, 21.773], [1.315, 0.657, 25.606], [6.57, 5.86, 23.644], [6.571, 3.138, 23.844], [3.066, 9.863, 25.232], [2.629, 6.846, 19.702], [5.007, 4.889, 17.625], [1.653, 4.816, 18.058], [6.539, 7.962, 11.442], [3.188, 3.344, 11.53], [1.689, 5.981, 14.416], [6.866, 6.736, 17.768], [1.583, 8.667, 16.552], [3.405, 4.444, 19.7], [4.921, 7.139, 18.514], [2.417, 5.496, 12.595], [6.92, 10.356, 16.507], [0.716, 7.956, 15.067], [2.896, 7.449, 16.968], [8.323, 5.507, 17.526], [4.923, 6.307, 14.599], [8.238, 9.16, 14.597], [0.932, 1.883, 17.955], [4.533, 10.338, 18.232], [9.952, 0.726, 18.172], [0.225, 5.228, 15.802], [10.281, 5.538, 17.542], [6.271, 6.861, 16.02], [2.82, 0.788, 17.77], [9.947, 4.297, 19.243], [3.444, 5.879, 18.017], [5.317, 3.259, 14.664], [8.352, 1.677, 18.382], [1.047, 9.673, 21.516], [5.612, 5.878, 12.786], [4.605, 3.386, 16.337], [9.644, 9.915, 19.635], [4.768, 8.466, 20.119], [9.705, 8.281, 13.677], [6.183, 2.037, 13.198], [0.348, 7.272, 17.767]]}, "structure_after_r2SCAN": {"cell_angstrom": [10.5, 10.5, 31.0], "elements": "O O O O O O O O O O Si O O Si O Si O Si Si Si O O Si O Si Si O O O O O O O O O Si Si Si Si O O O O Si Si Si Si O O O O O O Si O Si Si Si O Si Si O O O Si O O O O O O O Hf O O Hf O O O Hf Hf O Hf O Hf Hf Hf Hf O Hf O O Hf O O O Hf Hf Hf O O O O O O O O O O O O Hf Hf O Hf Hf O O O Hf O O Hf O O O O O Hf O O O O O O Hf O O Hf O O O O Hf O O O O O In Nb Nb O O O O O O O In O O O Nb O Nb O In O Nb O O O O Nb O In In In O", "tags": "000000101001100110010111001110000001011111110011010100101011101010111111111211222211112211212122112222211112221211221211111121212122122122112222111111111111111111111111111111111111", "positions_angstrom": [[5.554, 1.892, 6.315], [6.562, 4.452, 5.807], [10.26, 9.547, 7.752], [0.335, 1.472, 8.871], [4.855, 10.169, 7.679], [3.696, 0.195, 5.339], [9.57, 4.383, 11.672], [0.95, 10.071, 5.426], [7.572, 1.44, 14.197], [6.982, 8.707, 7.78], [5.445, 3.518, 6.609], [3.259, 7.666, 13.866], [2.22, 10.367, 15.819], [2.313, 3.588, 6.243], [0.058, 5.784, 8.018], [3.512, 7.145, 9.68], [1.916, 9.288, 12.569], [0.138, 5.9, 6.403], [1.889, 1.726, 8.475], [3.38, 8.586, 12.538], [4.656, 7.613, 8.584], [1.992, 7.185, 9.075], [7.796, 0.249, 15.243], [8.013, 3.69, 9.634], [2.177, 0.62, 5.799], [10.296, 10.442, 9.081], [7.04, 3.57, 12.064], [1.758, 1.23, 11.897], [8.985, 1.912, 11.409], [8.821, 9.131, 5.722], [3.919, 3.954, 6.151], [5.776, 3.847, 8.199], [0.394, 7.495, 6.054], [2.238, 0.575, 7.407], [6.264, 9.827, 5.539], [5.94, 9.457, 11.503], [7.304, 8.705, 6.167], [3.169, 1.853, 11.265], [0.757, 6.16, 9.396], [-0.047, 6.726, 12.898], [8.852, 10.38, 9.822], [6.493, 5.701, 10.208], [3.512, 8.064, 11.01], [2.669, 4.9, 11.213], [7.601, 5.665, 6.249], [6.919, 4.729, 9.003], [8.658, 0.365, 11.358], [4.55, 1.372, 11.931], [7.612, 5.646, 7.872], [3.768, 5.658, 10.253], [9.173, 5.46, 5.802], [9.915, 10.146, 12.261], [2.057, 3.175, 7.79], [10.387, 9.056, 6.21], [0.87, 9.84, 10.17], [5.102, 0.3, 6.195], [6.595, 6.396, 11.658], [5.566, 8.991, 8.545], [1.346, 4.91, 10.24], [1.041, 10.304, 11.71], [8.358, 3.389, 11.202], [7.103, 7.134, 5.712], [4.783, 9.427, 12.656], [1.957, 2.213, 5.376], [9.608, 5.98, 11.729], [1.336, 4.87, 5.893], [5.594, 9.759, 9.966], [8.135, 6.444, 12.259], [3.129, 5.384, 15.619], [10.04, 6.717, 10.346], [2.954, 1.547, 9.678], [7.198, 10.445, 11.899], [4.511, 3.484, 20.053], [4.463, 4.927, 21.519], [7.898, 7.479, 21.79], [0.944, 7.766, 23.881], [7.555, 8.571, 17.834], [4.986, 2.66, 17.645], [7.944, 6.4, 25.357], [9.694, 5.101, 24.986], [4.446, 2.517, 23.884], [4.446, 6.398, 25.353], [9.749, 6.158, 21.324], [7.939, 2.282, 21.681], [0.984, 3.721, 19.409], [7.924, 8.737, 20.064], [6.192, 10.35, 24.983], [6.197, 5.104, 24.984], [8.128, 4.94, 21.336], [6.193, 0.752, 21.373], [6.193, 8.877, 23.591], [9.636, 7.57, 19.916], [0.943, 2.515, 23.886], [6.246, 4.552, 19.755], [0.943, 9.206, 25.406], [7.942, 1.148, 25.361], [5.984, 0.93, 18.002], [9.693, 0.933, 21.356], [9.692, 10.352, 24.984], [2.695, 3.627, 23.6], [9.694, 3.627, 23.598], [7.941, 9.207, 25.403], [4.448, 3.957, 25.411], [6.319, 10.013, 19.62], [2.566, 9.851, 19.912], [4.402, 7.447, 21.514], [2.652, 2.2, 19.588], [4.441, 1.148, 25.356], [9.694, 8.877, 23.594], [2.694, 8.878, 23.594], [6.142, 2.076, 19.849], [7.944, 7.765, 23.879], [2.72, 6.159, 21.234], [7.962, 10.177, 21.572], [4.443, 7.766, 23.88], [2.695, 5.101, 24.986], [9.851, 2.297, 19.864], [0.945, 6.396, 25.354], [2.734, 2.584, 16.19], [6.251, 6.008, 21.276], [1.018, 7.457, 21.728], [0.985, 2.147, 21.801], [0.84, 8.821, 19.827], [0.847, 10.05, 17.998], [7.945, 3.958, 25.411], [6.58, 7.198, 19.7], [9.691, 6.348, 23.399], [0.878, 4.942, 21.064], [7.944, 2.515, 23.886], [4.344, 2.288, 21.708], [0.943, 3.955, 25.414], [2.686, 1.099, 23.4], [9.185, 0.443, 16.227], [2.694, 6.35, 23.4], [9.69, 1.099, 23.401], [2.614, 0.875, 21.288], [4.444, 9.206, 25.407], [6.191, 1.1, 23.4], [7.962, 3.418, 19.922], [4.457, 10.292, 21.504], [0.941, 1.147, 25.358], [6.196, 6.349, 23.396], [6.197, 3.628, 23.597], [2.692, 10.353, 24.984], [2.263, 7.24, 19.473], [4.568, 5.098, 17.572], [1.267, 5.149, 17.883], [6.524, 7.982, 11.414], [3.172, 3.424, 11.471], [1.5, 6.269, 14.315], [6.55, 7.105, 17.585], [1.246, 8.967, 16.347], [2.96, 4.799, 19.557], [4.56, 7.456, 18.287], [2.406, 5.516, 12.651], [6.561, 10.762, 16.281], [0.433, 8.326, 14.821], [2.493, 7.622, 16.673], [7.994, 5.873, 17.362], [4.702, 6.29, 14.432], [7.929, 9.284, 14.553], [0.583, 2.235, 17.744], [4.254, 10.525, 18.08], [9.645, 1.074, 17.968], [-0.09, 5.595, 15.6], [9.943, 5.904, 17.33], [5.914, 7.076, 15.86], [2.529, 1.045, 17.629], [9.577, 4.649, 19.046], [3.078, 6.207, 17.858], [5.158, 3.51, 14.654], [8.01, 2.008, 18.134], [0.708, 10.132, 21.372], [5.531, 5.874, 12.693], [4.162, 3.648, 16.191], [9.377, 10.242, 19.448], [4.402, 8.92, 19.802], [9.307, 8.322, 13.55], [5.985, 2.246, 13.157], [-0.041, 7.645, 17.521]]}, "run_times": ["melt and quench of 2 cells with the learned potential PET-MAD, 64 runs (180 atoms): 2,372 to 5,645 s each on 4 vCPUs (AMD EPYC, Intel Xeon).", "r²SCAN relaxation, 128 runs (180 atoms): 135 to 1,018 s each on 16 vCPUs (AMD EPYC, Intel Xeon).", "HSE06 single point, 4 runs (180 atoms): 771 to 895 s each on 16 vCPUs (AMD EPYC)."]}